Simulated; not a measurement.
{"formula": "YAgF4", "space_group": "Pnma", "property": "band gap", "method": {"name": "HSE06, without phonons or spin–orbit coupling, but for the values that name the coupling", "program": "dft"}, "structure": {"cell": {"a": 5.818, "b": 3.562, "c": 15.075}, "sites": [["Ag", "4c", 0.2208, 0.25, 0.2066], ["Y", "4c", 0.2521, 0.25, 0.9381], ["F", "4c", 0.0115, 0.25, 0.0611], ["F", "4c", 0.0864, 0.25, 0.8055], ["F", "4c", 0.095, 0.25, 0.3641], ["F", "4c", 0.1391, 0.25, 0.5335]], "relaxed_in": "r²SCAN", "starting_structure": "a guess, made by putting other elements into another crystal's structure, and relaxing or resizing it with learned potentials"}, "values": {"band_gap_eV": 4.39, "gap_type": "direct", "valence_top_at": "Γ", "conduction_bottom_at": "Γ", "least_direct_gap_eV": 4.39, "band_gap_with_spin_orbit_eV": 4.31}, "ground_state": {"method": "r²SCAN", "program": "dft", "energy_above_hull_meV_per_atom": 0, "band_gap_eV": 2.89, "magnetic_order": "none"}, "notes_on_the_results": {"notes": ["The gap with spin–orbit coupling is HSE06's, less the 0.08 eV that the coupling takes from the gap in r²SCAN on this structure.", "The remaining notes are on the crystal's structure and ground state.", "An estimate puts this formula's other structure higher. It rests on a stored DFT result in the DFT code's r²SCAN."], "on_the_method": {"known_error": "In our tests on ten ionic halides to which it gave 4 to 6 eV, HSE06 was 1.1 to 2.6 eV narrower than the measured band gap."}}, "run_times": {"this_property": ["HSE06 single point with band energies (24 atoms, 30 k-points, bands at 6 k-points): 30 s on 16 vCPUs (AMD EPYC).", "r²SCAN+SOC single point with band energies (24 atoms, 30 k-points, with a search for the band edges over many further k-points): 33 s on 16 vCPUs (AMD EPYC).", "Together these used 17 vCPU-minutes.", "Of these, the runs added for a study of the band edges with spin–orbit coupling (methods run: r²SCAN+SOC) used 8.8 vCPU-minutes.", "A calculation may also rest on runs that weren't added for it."]}}